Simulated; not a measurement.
{"formula": "CdV2O6", "space_group": "C2/m", "property": "point defect", "of": {"defect": "N on O's site", "site": ["O", "4i", 0.3338, 0, 0.8706]}, "method": {"name": "HSE06 supercell at one k-point, with the atoms held where r²SCAN left them after a search in PBEsol, and corrected for its size", "program": "VASP 6.6.1, with our DFT code for the band gap and the permittivities, and pydefect 0.10.1 for the correction"}, "notes": ["VASP then ran HSE06 on six of the defect's structures and on the perfect cell, with the atoms held. Those are the states that were stable in r²SCAN or might become so, and the hybrid hasn't tested any other charge. The valence-band top is the perfect cell's highest level, moved by r²SCAN's step from its k-point to the true top, and the gap of 3.7 eV is HSE06's by our DFT code.", "In such a compound of V, HSE06's gap may be too wide as well as too narrow, and the levels' depths err with it.", "The remaining notes are on the crystal's structure and ground state.", "In our tests on thirteen oxides of pentavalent V, the gap in r²SCAN was from 13% narrower than the measured one to 30% wider, and more often wider."], "caution": "Some of these results are doubtful; see the notes after them.", "values": {"host_band_gap_eV": 3.69, "stable_charges": null, "transition_levels": [{"charges": "+3/+2", "above_valence_band_eV": 1.27, "below_conduction_band_eV": 2.42}, {"charges": "+2/-1", "above_valence_band_eV": null, "below_conduction_band_eV": null}]}, "structure": {"cell": {"a": 9.403, "b": 3.538, "c": 6.979, "beta": 112.48}, "sites": [["Cd", "2a", 0, 0, 0], ["V", "4i", 0.1863, 0, 0.6398], ["O", "4i", 0.0298, 0, 0.6976], ["O", "4i", 0.3051, 0, 0.4361], ["O", "4i", 0.3338, 0, 0.8706]], "relaxed_in": "r²SCAN", "starting_structure": "a measured one from the Crystallography Open Database"}, "ground_state": {"method": "r²SCAN", "program": "our DFT code", "energy_above_hull_meV_per_atom": 0, "magnetic_order": "none"}, "notes_on_the_results": {"notes": ["Charges from +3 to −1 were calculated, in a supercell of 72 atoms whose images lie 9.9 Å apart. There, at one mean-value k-point, away from Γ, VASP relaxed 20 defect structures with PBEsol, and then, with r²SCAN, the best at each charge that the defect held. A relaxation stops, often at its first step in the second functional, once it is predicted to gain under 4 meV more in the first or 8 meV in the second, and that gain is counted. One that runs out of steps may have up to 50 meV left. The size correction (after Kumagai and Oba) uses a static permittivity of 9 to 27 by axis. Of three sites it is on the one that is lowest at a charge of −1, by 0.07 and 0.16 eV in PBEsol. Its other charges were started only there, and on another site its levels may differ.", "The study in r²SCAN has these doubts. The closed shell at a charge of +1 came out unstable beside a stable open one, from whose structure it wasn't started. So a lower form or spin of it may have been missed, and its energy and levels aren't settled. That charge may be the lowest in mid-gap, so the energy there isn't settled. The hybrid ran only on its structures, so a level beside a charge of +1 isn't settled here either.", "As the Fermi level rises through the gap, the defect's charge seems to go from +3 to +2, then −1. (+3/+2) lies 1.27 eV above the valence-band top and 2.42 eV below the conduction-band bottom. (+2/−1) isn't settled, and came out 1.91 eV above the valence-band top and 1.78 eV below the conduction-band bottom. It takes more than one electron at once (negative U), and there the charge +1 lies 0.08 eV higher and 0 lies 0.30 eV higher.", "Counting from the valence-band top, the study from r²SCAN's energies, in the same gap, has (+3/+2) at 1.15 eV; (+2/−1) at 1.78 eV. Not all of that study's levels are settled.", "At a charge of −1, it has 1 V at 1.66 Å, where O had 1 V at 1.68 Å. At a charge of +2, with one unpaired electron and 75% of the atoms' spin on one N and one O, it has 1 O at 1.30 Å, where O had 1 V at 1.68 Å (of which 1 V is now 1.91 Å away), and lies 0.4 Å off the site, and one O atom has moved 1.1 Å towards the defect's site. At a charge of +3, it has 1 O at 1.21 Å, where O had 1 V at 1.68 Å (of which 1 V is now 1.93 Å away), and lies 1.0 Å off the site, and one V atom has moved 0.7 Å away from the defect's site.", "At a charge of −1, HSE06 leaves a force of 1.3 eV/Å, net of any in the perfect cell, on an atom, so that state might gain up to some tenths of an eV by relaxing.", "No charge more positive than +3 was calculated, though it may reach one, so a level may be missing. Only the nearest neighbours are listed, so longer bonds may be left out.", "Another form of this crystal is 1 meV per atom lower, so this one may be unstable to a distortion that this supercell can't hold."], "on_the_method": {"known_error": "Only two deep acceptors' levels were checked, which were 0.06 and 0.13 eV deeper than measured."}}, "run_times": {"this_property": ["Our DFT code, r²SCAN single point (9 atoms, 100 k-points): 6 s on 4 vCPUs (Intel Xeon 6975P-C).", "Our DFT code, HSE06 single point with band energies (9 atoms, 100 k-points, bands at 6 k-points): 36 s on 16 vCPUs (AMD EPYC).", "Our DFT code, r²SCAN single point with band energies (9 atoms, 225 k-points, bands at 4 k-points): 15 s on 4 vCPUs (Intel Xeon Platinum 8259CL).", "Our DFT code, r²SCAN DFPT Γ-point phonons, permittivity and Born charges with their ground state (9 atoms, 144 k-points, further k-points of its own for the field's response): 14 s on 16 vCPUs (AMD EPYC).", "pydefect, finite-size charge corrections, 30 runs: 2 to 4 s each on 4 vCPUs (AMD EPYC), summing to 76 s.", "Its runs, timed or not, include those on the perfect crystal, and the semilocal search for the defect's structures."]}}